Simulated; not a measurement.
{"formula": "Zr3Pd4As4", "space_group": "Pm", "property": "Bader charges", "method": {"name": "r²SCAN, with Bader's analysis of the density", "program": "our DFT code", "known_error": "In our tests on over 100 crystals, our DFT code's and VASP's mean charges of an element differed by 0.01 e in the median, and by about 0.3 e at most, in perchlorates, where our DFT code's match a calculation with all the electrons."}, "notes": ["Sites are numbered by element in the order of the structure's list, and are given only where an element's atoms differ by 0.05 e or more.", "A Bader charge is not an oxidation state: in a salt it's usually smaller, and in an alloy it also counts how the atoms share the space.", "Our own script averages the atoms' charges, and gives any maximum of the density on a bond between two like atoms of a non-metal or metalloid to those atoms.", "Electrons between the atoms, as in an electride, count as an atom's unless the density has a maximum there."], "values": {"mean_charges_e": {"Zr": 1.68, "Pd": -0.46, "As": -0.8}, "charges_of_unlike_sites_e": {"Zr1": 1.67, "Zr2": 1.65, "Zr3": 1.73, "Pd1": -0.41, "Pd2": -0.39, "Pd3": -0.5, "Pd4": -0.53, "As1": -0.76, "As2": -0.6, "As3": -0.86, "As4": -1.0}, "mean_basin_volumes_Å3": {"Zr": 14.1, "Pd": 18.4, "As": 21.2}}, "structure": {"cell": {"a": 6.638, "b": 3.928, "c": 7.696, "beta": 90.27}, "sites": [["Zr", "1a", 0, 0, 0], ["Zr", "1a", 0.4949, 0, 0.1341], ["Zr", "1b", 0.5707, 0.5, 0.5114], ["Pd", "1a", 0.4042, 0, 0.7596], ["Pd", "1a", 0.8901, 0, 0.3832], ["Pd", "1b", 0.184, 0.5, 0.2629], ["Pd", "1b", 0.6744, 0.5, 0.8807], ["As", "1a", 0.2868, 0, 0.4479], ["As", "1a", 0.8089, 0, 0.6967], ["As", "1b", 0.2737, 0.5, 0.9394], ["As", "1b", 0.784, 0.5, 0.1957]], "relaxed_in": "r²SCAN", "starting_structure": "a calculated one from the Open Quantum Materials Database"}, "ground_state": {"method": "r²SCAN", "program": "our DFT code", "energy_above_hull_meV_per_atom": 0, "magnetic_order": "none"}, "run_times": {"this_property": ["Our DFT code, r²SCAN single point with Bader charges (11 atoms, 450 k-points): 31 s on 16 vCPUs (AMD EPYC)."]}}